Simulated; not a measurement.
{"material": "amorphous SiO₂/largely crystalline HfO₂ with an oxide layer of 50% La and 50% Sm", "family": "dipole layers between amorphous silica and largely crystalline hafnia", "design": {"dopant": "La", "codopant": "Sm", "share": 50}, "added_cations_1e14_per_cm2": {"La": 3.63, "Sm": 3.63}, "method": "Learned potentials made this structure. NEP89 quenched the two films, and PET-MAD relaxed them, and then, with every mass set to 25 u, melted the middle of the stack at 5000 K, held it at 3200 K for 4.5 ps, cooled it to 1400 K in 9 ps and then to 100 K, and relaxed it. r²SCAN in our DFT code at 500 eV (PAW, Γ point, dipole correction) then relaxed it for up to 12 steps, towards 0.12 eV/Å. Atoms tagged 0 stayed where the potentials put them, and those tagged 2 moved as one body. The undoped stacks' and crystalline oxides' values were calculated beforehand in our DFT code, with the same PAW files. A threshold shift is the vacuum step of a blank, which is the same stack with a layer of HfO₂, less this stack's. The learned potential is poor for open 4f shells, so it melted Y in place of Sm, and only the DFT relaxation tells the two apart. There Sm is trivalent, with its 4f electrons held in the core, so their levels are left out of the gap.", "check_against_measurements": "This method missed its check: for six elements, differences between mean shifts were 0.32 V off, where 0.25 was allowed and predicting no change gives 0.44. That supports a large change's direction, and not its size. The other quantities are unchecked. No measured shift was compared for Sm.", "limits": "There is no silicon channel, gate metal or fixed charge, and the layer was put at the interface by hand. The potentials have no explicit long-range electrostatics. PET-MAD's energies favour large dipoles more than r²SCAN's do, so it probably exaggerates differences between layers. The slab's free faces can set its gap. The melt's height is fixed by an assumed volume for each oxide, which the added thickness mostly repeats.", "note": "This is one small glass. Its step scatters from glass to glass by 0.6 to 1.2 V, depending on the layer, so only the mean of many is a prediction. A state's shares are as our DFT code divides it among the atoms, and another division would give other shares.", "caution": "Some of these results are doubtful; see the notes after them.", "zero_of_the_shifts": "The blank only adds HfO₂ to HfO₂, which should shift nothing, yet its vacuum step lies 0.26 ± 0.05 V from that of the stack with no layer, for an unknown cause. So the zero of these shifts is unsure by about that much, and those from the blank were mostly more negative than the measured ones.", "threshold_shift_of_all_cells_V": {"mean": -0.546, "standard_error": 0.072, "cells": 128, "mean_from_the_stack_with_no_layer": -0.282}, "r2SCAN": {"vacuum_step_hafnia_less_silica_eV": -0.199, "slab_gap_eV": 3.936, "highest_filled_state_shares": {"O": 0.93, "Si": 0.0, "Hf": 0.06, "Sm": 0.0, "La": 0.0}, "lowest_empty_state_shares": {"O": 0.66, "Si": 0.18, "Hf": 0.0, "Sm": 0.15, "La": 0.01}, "threshold_shift_V": -1.301, "largest_force_left_eV_per_angstrom": 0.111, "dopants": {"La": {"effective_coordination_number": 5.89, "oxygen_bond_angstrom": 2.456, "share_of_its_oxygens_on_Si": 0.43, "share_of_its_oxygens_on_Hf": 0.48}, "Sm": {"effective_coordination_number": 5.06, "oxygen_bond_angstrom": 2.306, "share_of_its_oxygens_on_Si": 0.55, "share_of_its_oxygens_on_Hf": 0.36}}, "Si_O_Si_bridges": 40, "oxygens_on_one_Si": 16, "O_O_bonds": 0}, "structure_from_the_learned_potentials": {"cell_angstrom": [10.5, 10.5, 29.0], "elements": "O Si O O O O Si O O O Si O O O Si O O Si O Si O Si O O O Si O Si Si O Si Si O O O O Si O O O O O Si O O O O O Si Si Si Si O O O O O O O O Si O O Si Si Si O O Si O Si O O Hf O Hf Hf Hf Hf O Hf O Hf Hf O O Hf O Hf O Hf O Hf O O Hf O O O Hf O Hf O O O O O O O O O O Hf O O O O O O O O O O O Hf Hf Hf O Hf O O Hf O O O O Hf O Hf O Hf O O O O Sm Sm O O La La O O O Sm La O La O O O O Sm O", "tags": "01010000100110100100010101110100001000111101111011010101101111101001001111221122122112121211222211111221222112212122211112221221111212111222212111111111111111111111", "positions_angstrom": [[2.121, 7.28, 5.01], [5.675, 8.438, 9.6], [10.264, 1.556, 7.745], [3.629, 8.323, 14.719], [2.691, 8.242, 7.499], [8.355, 8.876, 6.564], [4.831, 10.38, 5.894], [0.05, 10.174, 5.784], [8.896, 9.15, 11.118], [6.27, 8.581, 8.132], [0.687, 0.964, 6.521], [4.315, 10.156, 12.283], [1.465, 2.473, 9.695], [10.127, 7.461, 5.381], [2.898, 7.674, 10.481], [0.096, 8.623, 7.797], [5.405, 4.219, 6.16], [6.046, 5.497, 9.826], [1.073, 3.748, 7.35], [0.381, 2.865, 8.504], [3.674, 9.359, 5.315], [8.752, 4.327, 10.497], [3.021, 3.514, 5.487], [6.323, 9.625, 10.48], [0.8, 4.905, 5.026], [6.391, 6.243, 15.822], [4.392, 4.532, 20.251], [6.794, 2.177, 12.013], [0.868, 6.426, 5.594], [5.254, 4.625, 10.961], [1.425, 3.586, 5.774], [3.498, 0.993, 8.116], [4.831, 1.484, 5.42], [4.603, 10.494, 7.486], [9.573, 5.421, 11.302], [6.742, 6.724, 6.403], [9.913, 8.779, 6.335], [4.023, 2.496, 7.718], [2.797, 1.61, 11.89], [2.857, 9.37, 17.876], [9.644, 3.509, 9.347], [6.109, 7.06, 10.368], [6.857, 8.356, 6.646], [3.386, 6.151, 10.411], [6.347, 7.473, 14.709], [7.54, 4.983, 9.604], [4.069, 8.53, 9.747], [1.055, 6.288, 7.212], [3.827, 5.144, 11.613], [2.62, 2.961, 16.425], [1.317, 7.613, 8.102], [7.618, 8.444, 14.355], [0.813, 2.128, 5.372], [8.064, 9.404, 15.547], [2.126, 0.716, 7.264], [5.469, 1.809, 11.14], [2.58, 4.118, 11.631], [6.137, 9.443, 5.65], [0.442, 9.912, 12.689], [1.447, 7.627, 9.702], [4.122, 0.868, 11.253], [0.385, 2.528, 12.07], [5.066, 6.435, 16.719], [5.452, 5.758, 6.773], [7.485, 9.703, 11.584], [3.242, 7.932, 5.982], [4.287, 6.706, 6.166], [3.59, 0.701, 9.696], [4.372, 2.923, 6.175], [5.309, 5.519, 8.38], [1.776, 2.761, 11.336], [6.921, 9.066, 12.982], [4.363, 9.943, 20.355], [7.906, 5.633, 18.542], [2.608, 3.375, 21.969], [4.359, 4.789, 22.455], [4.602, 5.897, 18.68], [9.534, 3.031, 19.887], [4.358, 10.036, 22.468], [6.113, 5.901, 22.174], [5.992, 8.724, 19.856], [9.607, 3.371, 21.973], [0.858, 4.786, 22.455], [2.645, 8.834, 19.798], [1.433, 3.486, 15.459], [2.608, 0.649, 22.172], [9.79, 8.613, 19.85], [4.357, 8.662, 23.94], [6.002, 2.966, 15.4], [7.854, 3.414, 23.928], [4.246, 0.518, 17.977], [9.868, 9.509, 18.055], [9.609, 2.12, 23.557], [2.608, 8.623, 21.985], [4.355, 3.417, 23.926], [0.859, 10.035, 22.468], [0.608, 1.971, 20.161], [7.906, 9.442, 20.269], [0.857, 9.796, 20.368], [0.875, 5.75, 18.608], [7.906, 2.672, 16.024], [7.86, 4.787, 22.458], [0.858, 6.221, 23.986], [5.914, 9.832, 18.213], [4.359, 0.978, 23.985], [6.106, 3.377, 21.971], [6.106, 8.624, 21.985], [0.909, 4.503, 20.255], [7.886, 4.53, 20.353], [0.859, 0.977, 23.987], [0.861, 3.415, 23.926], [2.192, 3.471, 17.973], [2.609, 7.368, 23.564], [2.763, 6.031, 17.921], [7.864, 6.221, 23.988], [9.608, 0.644, 22.177], [6.11, 0.649, 22.174], [1.178, 7.428, 19.642], [9.418, 6.825, 19.015], [4.591, 2.047, 19.33], [0.38, 5.982, 16.643], [9.61, 5.899, 22.17], [9.607, 8.62, 21.983], [4.358, 6.222, 23.984], [6.12, 3.184, 19.851], [7.857, 10.034, 22.47], [6.109, 2.125, 23.555], [4.202, 7.484, 19.816], [2.416, 2.753, 19.856], [10.174, 1.736, 17.379], [2.455, 0.937, 19.006], [2.609, 2.125, 23.554], [6.188, 4.404, 18.258], [2.607, 5.901, 22.17], [6.364, 4.875, 15.019], [5.559, 1.375, 16.63], [0.998, 0.263, 17.625], [7.859, 0.976, 23.99], [9.61, 7.367, 23.564], [0.859, 8.662, 23.94], [6.11, 7.37, 23.566], [6.519, 6.915, 19.158], [7.854, 8.661, 23.942], [9.572, 4.302, 18.282], [7.778, 0.795, 11.921], [10.063, 7.947, 15.912], [4.716, 8.047, 13.016], [2.709, 1.303, 16.474], [8.898, 7.562, 13.987], [2.205, 9.997, 14.12], [2.745, 6.208, 15.417], [4.015, 3.618, 15.919], [6.318, 2.396, 13.523], [1.046, 7.439, 14.358], [10.041, 0.67, 11.408], [0.004, 7.445, 12.254], [2.58, 8.118, 11.965], [7.845, 0.604, 17.299], [4.021, 5.876, 13.022], [7.892, 3.214, 11.404], [7.798, 2.033, 19.448], [7.825, 6.342, 16.615], [9.906, 3.602, 16.237], [0.789, 9.819, 15.897]]}, "structure_after_r2SCAN": {"cell_angstrom": [10.5, 10.5, 29.0], "elements": "O Si O O O O Si O O O Si O O O Si O O Si O Si O Si O O O Si O Si Si O Si Si O O O O Si O O O O O Si O O O O O Si Si Si Si O O O O O O O O Si O O Si Si Si O O Si O Si O O Hf O Hf Hf Hf Hf O Hf O Hf Hf O O Hf O Hf O Hf O Hf O O Hf O O O Hf O Hf O O O O O O O O O O Hf O O O O O O O O O O O Hf Hf Hf O Hf O O Hf O O O O Hf O Hf O Hf O O O O Sm Sm O O La La O O O Sm La O La O O O O Sm O", "tags": "01010000100110100100010101110100001000111101111011010101101111101001001111221122122112121211222211111221222112212122211112221221111212111222212111111111111111111111", "positions_angstrom": [[2.121, 7.28, 5.01], [5.715, 8.376, 9.602], [10.264, 1.556, 7.745], [3.848, 8.304, 14.618], [2.691, 8.242, 7.499], [8.355, 8.876, 6.564], [4.831, 10.38, 5.894], [0.05, 10.174, 5.784], [8.998, 9.022, 10.941], [6.27, 8.581, 8.132], [0.687, 0.964, 6.521], [4.322, 10.228, 12.213], [1.45, 2.439, 9.686], [10.127, 7.461, 5.381], [2.958, 7.653, 10.419], [0.096, 8.623, 7.797], [5.405, 4.219, 6.16], [6.037, 5.429, 9.819], [1.073, 3.748, 7.35], [0.381, 2.865, 8.504], [3.674, 9.359, 5.315], [8.764, 4.322, 10.462], [3.021, 3.514, 5.487], [6.371, 9.514, 10.518], [0.8, 4.905, 5.026], [6.624, 5.983, 15.465], [4.624, 4.329, 19.92], [6.914, 2.064, 11.844], [0.868, 6.426, 5.594], [5.189, 4.522, 10.875], [1.425, 3.586, 5.774], [3.498, 0.993, 8.116], [4.831, 1.484, 5.42], [4.603, 10.494, 7.486], [9.632, 5.397, 11.222], [6.742, 6.724, 6.403], [9.913, 8.779, 6.335], [4.023, 2.496, 7.718], [3.003, 1.854, 11.829], [2.978, 9.196, 17.681], [9.635, 3.502, 9.301], [6.106, 6.988, 10.378], [6.857, 8.356, 6.646], [3.422, 6.131, 10.279], [6.573, 7.276, 14.421], [7.538, 4.957, 9.57], [4.116, 8.522, 9.696], [1.055, 6.288, 7.212], [3.789, 5.125, 11.516], [2.857, 2.738, 16.142], [1.317, 7.613, 8.102], [7.793, 8.343, 14.222], [0.813, 2.128, 5.372], [8.178, 9.199, 15.496], [2.126, 0.716, 7.264], [5.6, 1.744, 10.927], [2.404, 4.27, 11.553], [6.137, 9.443, 5.65], [0.682, 9.837, 12.33], [1.475, 7.646, 9.692], [4.191, 0.938, 11.19], [0.426, 2.4, 12.035], [5.323, 6.202, 16.399], [5.452, 5.758, 6.773], [7.656, 9.659, 11.474], [3.242, 7.932, 5.982], [4.287, 6.706, 6.166], [3.533, 0.678, 9.684], [4.372, 2.923, 6.175], [5.309, 5.519, 8.38], [1.785, 2.804, 11.338], [7.149, 9.154, 12.939], [4.574, 9.706, 20.018], [8.175, 5.438, 18.214], [2.867, 3.178, 21.644], [4.618, 4.592, 22.13], [4.898, 5.685, 18.364], [9.858, 2.782, 19.501], [4.617, 9.839, 22.143], [6.372, 5.704, 21.849], [6.25, 8.515, 19.549], [9.866, 3.174, 21.648], [1.117, 4.589, 22.13], [2.897, 8.443, 19.514], [1.672, 3.074, 15.102], [2.867, 0.452, 21.847], [10.034, 8.387, 19.56], [4.616, 8.465, 23.615], [6.208, 2.755, 15.201], [8.113, 3.216, 23.602], [4.47, 0.311, 17.769], [10.024, 9.412, 17.863], [9.868, 1.923, 23.231], [2.866, 8.426, 21.66], [4.614, 3.22, 23.6], [1.118, 9.838, 22.143], [0.929, 1.801, 19.972], [8.15, 9.234, 19.969], [1.129, 9.592, 19.974], [1.134, 5.526, 18.287], [8.114, 2.444, 15.775], [8.119, 4.59, 22.133], [1.117, 6.024, 23.66], [6.135, 9.594, 17.914], [4.618, 0.781, 23.66], [6.364, 3.18, 21.646], [6.365, 8.427, 21.66], [1.189, 4.306, 19.932], [8.159, 4.364, 20.016], [1.118, 0.78, 23.661], [1.12, 3.218, 23.6], [2.393, 3.362, 17.647], [2.868, 7.171, 23.239], [3.026, 5.964, 17.715], [8.123, 6.024, 23.663], [9.867, 0.447, 21.852], [6.369, 0.452, 21.849], [1.334, 7.14, 19.476], [9.686, 6.759, 18.39], [4.894, 1.847, 19.09], [0.731, 5.708, 16.288], [9.869, 5.702, 21.845], [9.866, 8.423, 21.658], [4.617, 6.025, 23.659], [6.409, 2.994, 19.553], [8.116, 9.837, 22.145], [6.368, 1.928, 23.23], [4.52, 7.224, 19.576], [2.715, 2.646, 19.57], [10.352, 1.679, 17.45], [2.738, 0.862, 18.753], [2.868, 1.928, 23.229], [6.462, 4.197, 17.926], [2.866, 5.704, 21.844], [6.556, 4.641, 14.628], [5.78, 1.227, 16.473], [1.186, 0.143, 17.593], [8.118, 0.778, 23.665], [9.869, 7.17, 23.239], [1.118, 8.465, 23.615], [6.369, 7.173, 23.24], [6.795, 6.725, 18.808], [8.113, 8.464, 23.616], [9.859, 4.191, 17.999], [7.964, 0.765, 11.598], [10.206, 7.818, 15.888], [4.912, 8.071, 12.84], [2.977, 1.093, 16.282], [9.093, 7.524, 13.818], [2.278, 9.906, 14.026], [2.972, 6.165, 15.206], [4.235, 3.438, 15.664], [6.427, 2.07, 13.356], [1.243, 7.495, 14.234], [10.286, 0.567, 10.954], [0.166, 7.408, 12.145], [2.699, 8.046, 11.913], [8.044, 0.44, 17.141], [4.075, 5.835, 12.912], [7.92, 3.237, 11.377], [8.041, 1.831, 19.223], [8.067, 6.026, 16.243], [10.15, 3.448, 15.893], [0.862, 9.843, 15.781]]}, "notes_on_the_results": {"known_limit": "Where our DFT code holds a lanthanide's 4f shell in the core, it uses pslibrary's PAW files with an added f projector. That projector was set by agreement with VASP, so a repeat in VASP isn't wholly independent. "}, "run_times": ["melt and quench of 2 cells with the learned potential PET-MAD, 64 runs (164 atoms): 2,513 to 6,662 s each on 4 vCPUs (AMD EPYC, Intel Xeon).", "r²SCAN relaxation in our DFT code, 128 runs (164 atoms): 166 to 1,082 s each on 16 vCPUs (AMD EPYC, Intel Xeon).", "HSE06 single point in our DFT code, 4 runs (164 atoms): 564 to 1,004 s each on 16 vCPUs (AMD EPYC, Intel Xeon)."]}